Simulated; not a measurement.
{"formula": "Y4CoAg", "space_group": "F-43m", "property": "magnetic ground state among collinear orders", "method": {"name": "r²SCAN", "program": "dft", "known_error": "On metals of V to Ni other than oxides and halides in our tests, it told rightly whether a magnet has a net moment or is an antiferromagnet in 82 of 96, made strong magnets' net moments 14% too large on average, and gave moments to 13 of 22 that have no magnetic order. Its competing phases and elements may have used any of our builds. Put on one zero, their energies agreed within 0.13 meV per atom in nine of ten, but about one magnetic run in fifty ended in another state."}, "notes": ["r²SCAN puts the magnetic metals Cr, Fe and Co too low in energy beside many of their compounds, so one that has been made can seem unstable, most of all where that element is among its competing phases."], "caution": "Some of these results are doubtful; see the notes after them.", "structure": {"cell": {"a": 13.33}, "sites": [["Y", "16e", 0.0982, 0.0982, 0.0982], ["Y", "24f", 0.312, 0, 0], ["Y", "24g", 0.5617, 0.25, 0.25], ["Co", "16e", 0.891, 0.891, 0.891], ["Ag", "16e", 0.3302, 0.3302, 0.3302]], "relaxed_in": "r²SCAN", "starting_structure": "a calculated one from the Alexandria database"}, "values": {"magnetic_order": "none", "kind_of_order_is_decided_in_this_method": true, "net_moment_μB_per_formula_unit": 0.0, "list_of_orders": [{"order": "spins opposed in 2/3 of the Co–Co pairs at 4.11 Å (0.4 μB on Co)", "energy_meV_per_magnetic_atom": -1.1}, {"order": "spins opposed in half of the Co–Co pairs at 4.11 Å (0.2 to 0.4 μB on Co)", "energy_meV_per_magnetic_atom": -0.4}, {"order": "no moments", "energy_meV_per_magnetic_atom": 0}]}, "ground_state": {"method": "r²SCAN", "program": "dft", "energy_above_hull_meV_per_atom": 21}, "notes_on_the_results": {"notes": ["By their coarse meshes of k-points, the list's energies can be several meV off.", "No state is clearly lower than this one, of those found from 12 collinear starts. The list's distances and energies, per Co, are from rougher runs with fewer k-points, on the structure relaxed from parallel spins. With the two compared states relaxed and with the full k-points, the lowest of them lies 1.1 meV per Co below this state, which is too little to count."]}}